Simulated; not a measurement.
{"formula": "YSc(AsO4)2", "space_group": "I-4m2", "property": "Seebeck coefficient against doping and temperature", "of": {"carriers": "electrons"}, "method": {"name": "Boltzmann equation at a constant relaxation time, on HSE06's bands with spin–orbit coupling, as our own script fitted them to its levels and r²SCAN's", "program": "Our DFT code and BoltzTraP2 26.3.1", "known_error": "In our only tests with gaps over 1 eV in r²SCAN, on three oxides and TiCoSb, whose gaps reach 2.2 eV, it fell short of all 14 measured coefficients, typically by a third."}, "notes": ["BoltzTraP2 interpolated the bands from 134 k-points that symmetry leaves distinct, and misses further points near the edges by about 1 meV.", "Each mass is that of one parabolic band with as many electrons and the same conductivity or Seebeck coefficient.", "The values without an axis are for grains of all orientations side by side.", "While one sign of carrier conducts, the coefficient depends on how the relaxation time changes with energy, and not on its length. The second set of values has scattering in proportion to the density of states, which in doped crystals missed measurements by more, nearly always falling short, and sometimes had the wrong sign.", "Doping only moves the Fermi level in the static crystal's bands, which is crude at 10²¹ per cm³. Phonon drag and polarons are left out, and whether the crystal can be so doped or so heated isn't calculated.", "The remaining notes are on the crystal's structure and ground state.", "The gap in r²SCAN is typically 20 to 30% too narrow, by our tests."], "values": {"net_doping_per_cm3": [1e+18, 1e+19, 1e+20, 1e+21], "seebeck_coefficient_microvolt_per_K": {"300 K": [-412, -221, -78, -43], "600 K": [-520, -325, -161, -82], "900 K": [-605, -409, -232, -113]}, "seebeck_coefficient_with_scattering_by_density_of_states_microvolt_per_K": {"300 K": [-360, -173, -36, -6], "600 K": [-447, -252, -76, -15], "900 K": [-504, -307, -123, -23]}, "seebeck_coefficient_by_axis_microvolt_per_K": {"a": {"300 K": [-412, -221, -79, -49], "600 K": [-523, -328, -167, -92], "900 K": [-614, -419, -243, -125]}, "c": {"300 K": [-411, -220, -76, -26], "600 K": [-512, -318, -150, -49], "900 K": [-583, -387, -206, -70]}}, "conductivity_over_relaxation_time_1e18_per_ohm_m_s": {"300 K": [0.051, 0.51, 4.7, 33], "600 K": [0.047, 0.47, 4.3, 32], "900 K": [0.042, 0.41, 3.9, 30]}, "conductivity_over_relaxation_time_by_axis_1e18_per_ohm_m_s": {"a": {"300 K": [0.051, 0.51, 4.7, 37], "600 K": [0.048, 0.47, 4.5, 37], "900 K": [0.044, 0.43, 4.2, 35]}, "c": {"300 K": [0.051, 0.5, 4.6, 25], "600 K": [0.046, 0.45, 4.1, 23], "900 K": [0.038, 0.38, 3.4, 20]}}, "fermi_level_above_the_conduction_band_bottom_eV": {"300 K": [-0.06, 0.01, 0.13, 0.38], "600 K": [-0.18, -0.05, 0.11, 0.36], "900 K": [-0.33, -0.15, 0.06, 0.34]}, "conductivity_mass_in_electron_masses": {"300 K": [0.55, 0.56, 0.6, 0.85], "600 K": [0.6, 0.6, 0.65, 0.88], "900 K": [0.68, 0.68, 0.72, 0.94]}, "seebeck_mass_in_electron_masses": {"300 K": [0.53, 0.53, 0.58, 1.4], "600 K": [0.61, 0.62, 0.73, 1.4], "900 K": [0.79, 0.8, 0.91, 1.4]}, "highest_power_factor_over_relaxation_time_1e10_W_per_m_K2_s": {"300 K": 6.2, "600 K": 22, "900 K": 38}, "doping_at_that_power_factor_per_cm3": {"300 K": 1e+21, "600 K": 1e+21, "900 K": 1e+21}, "seebeck_coefficient_at_that_power_factor_microvolt_per_K": {"300 K": -43, "600 K": -82, "900 K": -114}, "with_a_coefficient_of_at_least_100_microvolt_per_K": {"highest_power_factor_over_relaxation_time_1e10_W_per_m_K2_s": {"300 K": 3.0, "600 K": 20}, "doping_at_that_power_factor_per_cm3": {"300 K": 4e+19, "600 K": 6e+20}, "seebeck_coefficient_at_that_power_factor_microvolt_per_K": {"300 K": -128, "600 K": -101}}, "gap_of_these_bands_eV": 5.94}, "structure": {"cell": {"a": 6.917, "c": 6.192}, "sites": [["Y", "2a", 0, 0, 0], ["Sc", "2c", 0, 0.5, 0.25], ["As", "2b", 0, 0, 0.5], ["As", "2d", 0, 0.5, 0.75], ["O", "8i", 0.1878, 0, 0.6749], ["O", "8i", 0.3205, 0, 0.0669]], "relaxed_in": "r²SCAN", "starting_structure": "a calculated one from the Alexandria database"}, "ground_state": {"method": "r²SCAN", "program": "our DFT code", "energy_above_hull_meV_per_atom": 19, "magnetic_order": "none"}, "repeats": [{"of": "Boltzmann transport at a constant relaxation time", "report": ["VASP repeated HSE06, without spin–orbit coupling and on a coarser k-mesh, at 38 of the fit's k-points, chiefly those near the carriers' band edges. Its levels near the edges there differ from our DFT code's by up to 5 meV, and the fit was made again with those differences added. What the finer mesh and the coupling do to the bands is still our DFT code's, and is unchecked. The interpolation, the sums and what is assumed of the scattering are the same for both codes.", "The bands then have a gap of 5.94 eV.", "At the same dopings, the Seebeck coefficients in μV/K are −413, −221, −78 and −43 at 300 K; −520, −325, −162 and −82 at 600 K; −605, −409, −232 and −112 at 900 K.", "The doped conductivities over the relaxation time, in 10¹⁸/(Ω m s), are 0.051, 0.5, 4.7 and 33 at 300 K; 0.047, 0.47, 4.3 and 32 at 600 K; 0.042, 0.41, 3.9 and 30 at 900 K."], "run_times": {"this_calculation": ["Our DFT code, HSE06 single point with band energies, 7 runs (12 atoms, 3×3×3 k-mesh): from 10 s (bands at 6 k-points) to 21 s (bands at 5 k-points) on 16 vCPUs (Intel Xeon), summing to 94 s.", "BoltzTraP2, band interpolation and Boltzmann transport (12 atoms, 26 bands, 134 irreducible k-points): 10 s on 4 vCPUs (Intel Xeon).", "BoltzTraP2, band interpolation and search for valleys (12 atoms, 26 bands, 134 irreducible k-points): 3 s on 4 vCPUs (Intel Xeon)."]}}], "notes_on_the_results": {"notes": ["The bands are r²SCAN's, corrected by a fit to HSE06's own levels at 42 k-points. Near the edges the fit misses a point that is left out of it by about 4 meV, on average.", "The bands have a gap of 5.94 eV, against a gap of 4.65 eV in r²SCAN with spin–orbit coupling.", "Within 0.3 eV of their bottom, the conduction bands have minima at Γ (one valley) and at a point near k = (0, 0, 0.69) (2 valleys, 0.22 eV higher). Here k is in the reciprocal axes of the conventional cell. Valleys with a barrier of under 15 meV between them count as one.", "The highest power factor is sought among the dopings of 10¹⁷ to 10²¹ per cm³ that give the coefficient the carriers' own sign, and leave the Fermi level within 0.5 eV of the gap. At 300 and 600 K it is still rising at one of those limits. At 300 and 600 K its coefficient is under 100 μV/K in size, so the carriers' own conduction of heat would leave a poor thermoelectric."]}, "run_times": {"this_property": ["Our DFT code, r²SCAN+SOC single point with band energies, 4 runs (12 atoms, 4×4×4 k-mesh): from 8 s (bands at 16 k-points) to 29 s (bands at 104 k-points) on 16 vCPUs (Intel Xeon), summing to 69 s.", "Our DFT code, r²SCAN+SOC single point with band energies (12 atoms, 4×4×4 k-mesh, bands at 6 k-points): 18 s on 4 vCPUs (Intel Xeon).", "Our DFT code, HSE06+SOC single point with band energies, 2 runs (12 atoms, 3×3×3 k-mesh, light settings): 71 s (bands at 20 k-points) and 1.7 min (bands at 16 k-points) on 16 vCPUs.", "BoltzTraP2, band interpolation and Boltzmann transport (12 atoms, 26 bands, 134 irreducible k-points): 10 s on 4 vCPUs (Intel Xeon).", "BoltzTraP2, band interpolation and search for valleys (12 atoms, 26 bands, 134 irreducible k-points): 3 s on 4 vCPUs (Intel Xeon)."]}}